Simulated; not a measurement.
{"formula": "SrPdAg4", "space_group": "F-43m", "property": "Bader charges", "method": {"name": "r²SCAN, with Bader's analysis of the density", "program": "our DFT code", "known_error": "In our tests on over 100 crystals, our DFT code's and VASP's mean charges of an element differed by 0.01 e in the median, and by about 0.3 e at most, in perchlorates, where our DFT code's match a calculation with all the electrons."}, "notes": ["A Bader charge is not an oxidation state: in a salt it's usually smaller, and in an alloy it also counts how the atoms share the space.", "Our own script averages the atoms' charges, and gives any maximum of the density on a bond between two like atoms of a non-metal or metalloid to those atoms.", "Electrons between the atoms, as in an electride, count as an atom's unless the density has a maximum there."], "values": {"mean_charges_e": {"Sr": 1.39, "Pd": -0.55, "Ag": -0.21}, "mean_basin_volumes_Å3": {"Sr": 17.6, "Pd": 24.5, "Ag": 19.6}}, "structure": {"cell": {"a": 7.842}, "sites": [["Sr", "4a", 0, 0, 0], ["Pd", "4c", 0.25, 0.25, 0.25], ["Ag", "16e", 0.6243, 0.6243, 0.6243]], "relaxed_in": "r²SCAN", "starting_structure": "a calculated one from the Alexandria database"}, "ground_state": {"method": "r²SCAN", "program": "our DFT code", "energy_above_hull_meV_per_atom": 101, "magnetic_order": "none"}, "notes_on_the_results": {"notes": ["The remaining notes are on the crystal's structure and ground state.", "The crystal lies 101 meV per atom above another structure of this formula, one built by analogy with a form of EuPdCu₄, in space group P-6m2."]}, "run_times": {"this_property": ["Our DFT code, r²SCAN single point with Bader charges (6 atoms, 9×9×9 k-mesh): 10 s on 4 vCPUs (AMD EPYC)."]}}